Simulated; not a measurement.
{"formula": "FeSbAs", "space_group": "P2_1/c", "property": "altermagnetism and spin splitting", "method": {"name": "r²SCAN", "program": "dft", "known_error": "Its classing of a given order agreed with a second analysis for all 137 antiferromagnets in our tests, so it is as sure as the calculated order and structure."}, "notes": ["These values belong to the calculated collinear order, which may well not be the real one, and another order would have others.", "In the calculated order, spins are opposed in all of the Fe–Fe pairs at 2.96 Å and in none at 3.55 Å. The real crystal's pattern can be another.", "The values leave out spin–orbit coupling.", "The remaining notes are on the crystal's structure and ground state.", "r²SCAN puts the magnetic metals Cr, Fe and Co too low in energy beside many of their compounds, so one that has been made can seem unstable, most of all where that element is among its competing phases.", "r²SCAN can give a metal moments that are too large, or that the real one lacks, and can choose the wrong order."], "caution": "The crystal's structure or ground state is in some doubt; see the notes after the results.", "values": {"is_altermagnet": false, "largest_spin_moment_within_a_sphere_μB": 1.98, "best_other_order_less_best_altermagnet_meV_per_magnetic_atom": -18}, "structure": {"cell": {"a": 6.51, "b": 6.256, "c": 6.327, "beta": 120.96}, "sites": [["Fe", "4e", 0.2254, 0.011, 0.496], ["Sb", "4e", 0.3415, 0.6339, 0.689], ["As", "4e", 0.1507, 0.1412, 0.8059]], "relaxed_in": "r²SCAN", "starting_structure": "a calculated one from the Alexandria database"}, "ground_state": {"method": "r²SCAN", "program": "dft", "energy_above_hull_meV_per_atom": 47, "magnetic_order": "antiferromagnetic"}, "notes_on_the_results": {"notes": ["It isn't an altermagnet, since a translation takes one spin's atoms to the other's, which makes the two spins' bands the same at every k-point. Of the orders that were searched, the best altermagnet lies 18 meV per Fe higher.", "The remaining notes are on the crystal's structure and ground state.", "In its magnetic order, a distortion strains the crystal by up to 0.2% and shifts atoms by up to 0.04 Å, which is averaged out in the structure that is given."]}}